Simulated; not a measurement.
{"formula": "Zn3GeF8", "space_group": "Cm", "property": "electronic permittivity and Born charges", "method": {"name": "HSE06 perturbation theory, with the ions held, on the structure from r²SCAN", "program": "dft", "known_error": "In our tests of HSE06 on 19 crystals without moments, the electronic permittivity was typically 2% from the measured one, and at worst 35% too low."}, "notes": ["The indices and the reflectance, at normal incidence, hold well below the gap and above the vibrations, and the polarisability is by Clausius and Mossotti's relation. A single permittivity is a mean over directions, and the single index and the reflectance follow from the mean electronic permittivity. The principal indices are listed lowest first, and the birefringence is their spread.", "Tensors have x along a and y in the plane of a and b, and a Born tensor is that of the atom at its site's listed position, with a row for each direction of the field. An element's sites are numbered in the structure's order.", "The remaining notes are on the crystal's structure and ground state.", "The gap of a halide in r²SCAN is typically 25 to 35% too narrow, by our tests."], "caution": "Some of these results are doubtful; see the notes after them.", "values": {"electronic_permittivity": 2.2, "refractive_index": 1.48, "principal_refractive_indices": [1.457, 1.492, 1.499], "birefringence": 0.042, "reflectance_below_the_gap": 0.038, "electronic_polarisability_Å3_per_formula_unit": 12.5, "electronic_permittivity_tensor": [[2.22, 0, 0.01], [0, 2.25, 0], [0.01, 0, 2.13]], "born_charges_e": [{"site": "Zn1", "mean": 2.19, "tensor": [[2.23, 0, -0.07], [0, 2.32, 0], [-0.01, 0, 2.01]]}, {"site": "Zn2", "mean": 2.15, "tensor": [[2.29, 0, 0], [0, 2.12, 0], [0.13, 0, 2.04]]}, {"site": "Zn3", "mean": 2.34, "tensor": [[2.28, 0, 0.08], [0, 2.22, 0], [-0.11, 0, 2.52]]}, {"site": "Ge", "mean": 2.65, "tensor": [[2.53, 0, -0.09], [0, 3.28, 0], [-0.03, 0, 2.14]]}, {"site": "F1", "mean": -1.08, "tensor": [[-1.6, 0, 0.15], [0, -0.69, 0], [0.15, 0, -0.96]]}, {"site": "F2", "mean": -1.12, "tensor": [[-1.21, 0, -0.06], [0, -0.61, 0], [-0.02, 0, -1.55]]}, {"site": "F3", "mean": -1.11, "tensor": [[-0.96, 0, -0.04], [0, -0.65, 0], [0.01, 0, -1.72]]}, {"site": "F4", "mean": -1.1, "tensor": [[-0.63, 0, 0.35], [0, -0.55, 0], [0.45, 0, -2.11]]}, {"site": "F5", "mean": -1.14, "tensor": [[-1.08, 0, -0.09], [0, -1.62, 0], [-0.09, 0, -0.73]]}, {"site": "F6", "mean": -1.25, "tensor": [[-1.78, 0, -0.13], [0, -1.44, 0], [-0.32, 0, -0.52]]}, {"site": "F7", "mean": -1.14, "tensor": [[-1.1, 0, -0.12], [0, -1.57, 0], [-0.12, 0, -0.74]]}, {"site": "F8", "mean": -1.4, "tensor": [[-0.97, 0, 0.01], [0, -2.82, 0], [-0.03, 0, -0.4]]}]}, "structure": {"cell": {"a": 11.859, "b": 4.043, "c": 8.553, "beta": 116.78}, "sites": [["Zn", "2a", 0, 0, 0], ["Zn", "2a", 0.0907, 0, 0.4676], ["Zn", "2a", 0.2743, 0, 0.9261], ["Ge", "2a", 0.3608, 0, 0.4214], ["F", "2a", 0.0947, 0, 0.87], ["F", "2a", 0.1039, 0, 0.2546], ["F", "2a", 0.2372, 0, 0.6773], ["F", "2a", 0.3198, 0, 0.1887], ["F", "2a", 0.4666, 0, 0.9897], ["F", "2a", 0.5437, 0, 0.4758], ["F", "2a", 0.8172, 0, 0.9472], ["F", "2a", 0.9073, 0, 0.4063]], "relaxed_in": "r²SCAN", "starting_structure": "a calculated one from the Alexandria database"}, "ground_state": {"method": "r²SCAN", "program": "dft", "energy_above_hull_meV_per_atom": 109, "magnetic_order": "none"}, "notes_on_the_results": {"notes": ["The structure's stability wasn't tested in HSE06. In r²SCAN a vibration at Γ is imaginary, at 30i cm⁻¹."]}, "run_times": {"this_property": ["HSE06 single point (12 atoms, 24 k-points): 10 s on 16 vCPUs (Intel Xeon).", "HSE06 DFPT permittivity and Born charges with their ground state (12 atoms, 24 k-points, further k-points of its own for the field's response): 1.8 min on 16 vCPUs (Intel Xeon).", "Together these used 32 vCPU-minutes."]}}